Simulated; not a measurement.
{"formula": "CaAuGaAl", "space_group": "Amm2", "property": "electric field gradients and quadrupole couplings", "method": {"name": "r²SCAN", "program": "dft", "known_error": "These runs use's own PAW data, which differ from the ground state's."}, "notes": ["The gradients are for atoms at rest. Vzz is the tensor's principal value of largest size. A coupling is the size of eQVzz/h, for the isotope's tabulated quadrupole moment Q (Stone, IAEA, INDC(NDS)-0833, 2021). A site's number counts its element's sites in the structure's order.", "Spin–orbit coupling is left out, which can move the gradients at and beside Au. In our tests it moved some heavy elements' by next to nothing, and Bi's in Bi₂Se₃ by over half."], "caution": "Some of these results are doubtful; see the notes after them.", "structure": {"cell": {"a": 6.902, "b": 4.423, "c": 10.334}, "sites": [["Ca", "2a", 0, 0, 0], ["Ca", "2b", 0.5, 0, 0.159], ["Au", "2a", 0, 0, 0.2843], ["Au", "2b", 0.5, 0, 0.8672], ["Ga", "4c", 0.306, 0, 0.4541], ["Al", "4c", 0.1942, 0, 0.7178]], "relaxed_in": "r²SCAN", "starting_structure": "a calculated one from the Open Quantum Materials Database"}, "values": {"sites": {"Ca1": {"Vzz_1e21_V_per_m2": -2.25, "asymmetry": 0.95, "isotope": "43Ca", "quadrupole_coupling_size_MHz": 2.22, "highest_NQR_line_MHz": 0.429}, "Ca2": {"Vzz_1e21_V_per_m2": 2.51, "asymmetry": 0.36, "isotope": "43Ca", "quadrupole_coupling_size_MHz": 2.48, "highest_NQR_line_MHz": 0.524}, "Au1": {"Vzz_1e21_V_per_m2": -12.9, "asymmetry": 0.19, "Vzz_axis": "along b", "isotope": "197Au", "quadrupole_coupling_size_MHz": 171, "highest_NQR_line_MHz": 85.9}, "Au2": {"Vzz_1e21_V_per_m2": 5.58, "asymmetry": 0.09, "Vzz_axis": "along a", "isotope": "197Au", "quadrupole_coupling_size_MHz": 73.9, "highest_NQR_line_MHz": 37.0}, "Ga": {"Vzz_1e21_V_per_m2": 2.39, "asymmetry": 0.84, "isotope": "69Ga", "quadrupole_coupling_size_MHz": 9.87, "highest_NQR_line_MHz": 5.48}, "Al": {"Vzz_1e21_V_per_m2": 1.54, "asymmetry": 0.89, "isotope": "27Al", "quadrupole_coupling_size_MHz": 5.47, "highest_NQR_line_MHz": 1.47}}}, "ground_state": {"method": "r²SCAN", "program": "dft", "energy_above_hull_meV_per_atom": 53, "magnetic_order": "none"}, "notes_on_the_results": {"notes": ["By Löwdin's projections in the DFT code, Au1's d orbitals hold 9.53 electrons, and dxy + dx²−y² − (dxz + dyz)/2 − dz² is +0.02, with z along the axis of Vzz; Au2's d orbitals hold 9.53 electrons, and dxy + dx²−y² − (dxz + dyz)/2 − dz² is +0.03, with z along the axis of Vzz. These counts move charge from anions to cations, so they compare only between sites with like neighbours, and to about 0.03 electron. A positive imbalance makes Vzz more positive, but uneven p orbitals, which aren't counted, often outweigh it.", "The gradient at Au1 and Au2 is less sure than the known error says. Those of linear gold(I) were 11 to 38% too small, and those of square-planar gold(III) up to 1.9 mm/s off, most of all where the measured one is near zero.", "At Ca1, Ca2, Ga and Al, a coarser mesh of k-points may change the gradient by up to a quarter, or by 0.04 × 10²¹ V/m² where it is small.", "Where the asymmetry is near 1, Vzz's sign and axis say little."]}, "run_times": {"this_property": ["r²SCAN single point with electric field gradients (8 atoms, 2,700 k-points): 3.0 min on 4 vCPUs (Intel Xeon).", "r²SCAN single point with electric field gradients on a coarser k-mesh as a check (8 atoms, 1,344 k-points): 76 s on 4 vCPUs (Intel Xeon).", "r²SCAN single point (8 atoms, 576 k-points): 43 s on 4 vCPUs (Intel Xeon).", "Together these used 20 vCPU-minutes."]}}